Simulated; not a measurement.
{"fragment": "Ni(CO)2", "formula": "NiC2O2", "face": "Ni₂Al₃(10-11)", "about": "Part of a network of reactions for the thermal atomic layer deposition of Ni2Al3 on itself. The slab was cut from the crystal at rev-vdW-DF2's lattice (a = 4.023, c = 4.895 Å), and is 8.5 Å thick, with its lowest 56% of atoms held and Al outermost. In rev-vdW-DF2 it had the lowest surface energy of 27 endings of 9 low-index faces that aren't polar, each in its smallest cell, at chemical potentials midway between those of the film's equilibria with its two neighbouring solids. In rev-vdW-DF2's tests of this slab with Cl, CO and an adatom, a finer k-mesh than the energies' moved an energy of adsorption by up to 0.01 eV (0.9%), a wider cell (where the site was the same) by 0.01 eV (0.9%), and more held layers by 0.04 eV (2.9%), where the percentages are of those energies' mean size.", "method": "Plane-wave PAW DFT. rev-vdW-DF2 made the structures and vibrations, from starts that learned potentials proposed, and r²SCAN+rVV10, optB88-vdW and RPBE are single points on those structures. optB88-vdW is close kin to rev-vdW-DF2, so their agreement shows little, and RPBE has no dispersion, so it binds large fragments too weakly. A star marks what is adsorbed. Each fragment is alone in its cell on a clean face, where a film that grows is crowded and rough. Energies are electronic, with no zero-point energy unless they say so. The slab is Al60Ni30, with its lowest 50 atoms held, in a cell of 1.21 nm² by 25 Å, with a dipole correction. Its k-mesh is 2×2 shifted for structures and 3×3 for energies, which are extrapolated from a Gaussian smearing of 0.2 eV. Each energy had a search for lower electronic states. rev-vdW-DF2's also tested for a magnet, and the other methods have spin only where it found one. Free molecules and solids were relaxed in rev-vdW-DF2 too, in cells and meshes of their own, and each method has one cutoff for them and the slab. Atoms count as bonded within 1.22 times the sum of their covalent radii plus 0.1 Å, and hollows of different stacking aren't told apart. Wavenumbers are with the slab held still, so by the reduced mass the stretch of a bond to one of its atoms is too low, by up to about half where that atom is much the lighter.", "search": "The learned potential PET-MAD relaxed 112 starts, which were made by docking it at random sites. It then tried 96 changes to the lowest. Another learned potential relaxed 144 more starts. DFT relaxed 5 of the proposed structures.", "known_errors": ["Against 9 binding energies of H, O and small molecules on Ru, Rh and Ir, derived from measurements, the mean absolute error was 0.33 eV (29% of the mean size) in rev-vdW-DF2, 0.49 (43%) in r²SCAN+rVV10, 0.33 (29%) in optB88-vdW and 0.29 (25%) in RPBE. In rev-vdW-DF2, all of them were too strong. RPBE's error is mostly that of NH₃ and two alkanes, which it binds too weakly or not at all. In rev-vdW-DF2, 7 differences between them of over 0.2 eV (0.61 on average) were 25% off, and 100% had the right sign. So rev-vdW-DF2 missed our pass mark (0.2 eV and 25%, with differences under 50% off and 85% right in sign). Trends between faces are barely tested. No measured case had a halogen, a precursor or a large ligand, or was on Mo or a compound.", "In all 26 whole reactions that were checked against tabulated enthalpies (of metal halides, carbonyls and RuO₄), all four methods put the way from the gaseous precursor to the film too far uphill, by a mean 1.6 to 1.9 eV a molecule (47% to 57% of the mean size). Their spread doesn't show this error, and how it's shared among the steps is unknown.", "A random 75 early fragments were searched again, about three times as hard and from another seed. In rev-vdW-DF2 that found a state over 0.1 eV lower (3% of a mean formation energy) in 6 of them, by at most 0.8 eV. The larger ones among them had had about 50 to 65 starts on PET-MAD, where later ones have 112."], "first_starts_that_became_something_else_on_PET-MAD": {"Ni(CO)* + CO*": 2, "Ni(CO)* + C* + O*": 1, "NiC(CO)* + O*": 1}, "formation_energy_eV": {"reaction": "Ni(solid) + 2 CH4(g) + 2 H2O(g) → Ni(CO)2* + 6 H2(g)", "rev-vdW-DF2": 1.87, "r²SCAN+rVV10": 2.24, "optB88-vdW": 1.64, "RPBE": 2.31, "range": "0.67 eV, 33% of their mean size (0.60 eV without RPBE)", "signs": "agree"}, "in_rev-vdW-DF2": {"bonded": "Ni to 4 Al", "bonds_to_the_slab_Å": {"Ni1–Al(s)": [2.4, 2.42, 2.46, 2.46]}, "own_bonds_Å": {"Ni1–C2": 1.77, "C2–O3": 1.16, "Ni1–C4": 1.77, "C4–O5": 1.16}, "bader_charge_e": -2.07, "bader_charges_e": {"Ni1": -1.38, "C2": 0.78, "O3": -1.13, "C4": 0.79, "O5": -1.13}, "work_function_eV": {"clean": 3.87, "with_it": 4.46}, "largest_move_of_a_slab_atom_Å": 0.16, "wavenumbers_cm-1": "38 53 58 78 138 169 174 352 374 428 483 503 524 1928 1949", "poses_and_their_eV_above_it_on_the_structures_mesh": [["Ni to 4 Al", 0.0], ["Ni to 4 Al and 1 Ni", 0.15]], "structure_Å": "Ni1 0.00 0.00 1.57; C2 -1.40 -0.44 2.55; O3 -2.31 -0.74 3.21; C4 1.38 0.45 2.57; O5 2.29 0.75 3.24; Al(s) 1.67 -1.03 0.08; Al(s) -1.66 1.03 0.07; Al(s) 0.94 1.63 0.05; Al(s) -0.91 -1.62 0.05"}, "run_times": ["a search for a fragment's poses with the learned potential PET-MAD (95 atoms): 1,363 s on 16 vCPUs (Intel Xeon).", "relaxations with a learned potential, and not DFT (95 atoms): 36 s on one shared H100.", "rev-vdW-DF2 relaxation of a slab, 6 runs (90 to 95 atoms): 31 to 373 s each on 16 vCPUs (AMD EPYC, Intel Xeon).", "rev-vdW-DF2 single point on a slab, with a search for lower electronic states, 3 runs (90 to 95 atoms): 43 to 650 s each on 16 vCPUs (AMD EPYC, Intel Xeon).", "r²SCAN+rVV10 single point on a slab, with a search for lower electronic states, 2 runs (90 to 95 atoms): 135 to 185 s each on 16 vCPUs (AMD EPYC).", "optB88-vdW single point on a slab, with a search for lower electronic states, 2 runs (90 to 95 atoms): 32 to 73 s each on 16 vCPUs (AMD EPYC, Intel Xeon).", "RPBE single point on a slab, with a search for lower electronic states, 2 runs (90 to 95 atoms): 42 to 167 s each on 16 vCPUs (AMD EPYC, Intel Xeon).", "rev-vdW-DF2 force constants of an adsorbate by finite differences in the DFT code (95 atoms): 611 s on 16 vCPUs (AMD EPYC)."]}